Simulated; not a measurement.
{"title": "A matched pair for the selective deposition of Mo: Mo(MeCp)(CO)₂(NO), with SiMe₃(NMe₂) as the inhibitor, on Mo(110) and on Si₃N₄", "precursor": "Mo(MeCp)(CO)₂(NO) [dicarbonyl(methylcyclopentadienyl)(nitrosyl)molybdenum]", "inhibitor": "SiMe₃(NMe₂) [(dimethylamino)trimethylsilane]", "co-reactant": "H₂ [hydrogen]", "series": ["Selective deposition: each precursor, after SiMe₃(NMe₂) [(dimethylamino)trimethylsilane], on two surfaces. The first is bare Mo(110), and the second is amorphous Si₃N₄ with 4.3 NH₂ and 4.3 NH per nm²", "Selective deposition: Mo(MeCp)(CO)₂(NO) [dicarbonyl(methylcyclopentadienyl)(nitrosyl)molybdenum], after each inhibitor, on two surfaces. The first is bare Mo(110), and the second is amorphous Si₃N₄ with 4.3 NH₂ and 4.3 NH per nm²"], "method": "Plane-wave PAW DFT, on periodic slabs. Learned potentials quenched any glass and proposed the poses and paths, and r²SCAN+rVV10 refined the lowest, so it gives the structures, bond lengths and charges. The other functionals' energies are single points on those structures, with hybrids only where the slab has a gap. A lower pose or path may exist, and only a few sorts of first reaction were searched. On a layer those were up to three sorts at what is left of the surface, and one attack on the inhibitor.", "known_errors": "Such calculations failed our test of whether they predict a measured selectivity. A kinetic rule, which we fixed beforehand, turned their energies into a call of growth on one surface, on the other, or with no selectivity. It was right for 22 of 50 published cases (44%), where always saying “no selectivity” is right for 25. Of the 25 selective cases it got 6 and had 3 backwards, and it called 9 of the other 25 selective. Where all the functionals agreed it was right for 19 of 38. On 24 further cases it got 11, as does that same guess. This tests the slabs, the energies and that rule together, and says nothing of any one energy's accuracy. The simpler comparisons of rates that are given here weren't tested themselves, and neither they nor the methods' agreement should be read as a forecast of whether or where a film grows. Each surface is one small, ideal patch, which is taken to stay as it is. A rate is that of the most reactive site that was found, however scarce, so a face with few such sites can seem as reactive as one with many. Steps, grain boundaries, dirt, later reactions, the precursor's decomposition in the gas and the growth of nuclei are left out, so a ratio of first steps' rates isn't a film's selectivity. This method's transition states missed our check against measurements: r²SCAN+rVV10 put 18 of 19, mostly of small molecules on silicon and metals, lower against the gas than experiments do, and was off by 0.38 eV on average (76% of their mean size, or 3.7 decades in a rate at 250 °C), and rev-vdW-DF2 by 0.30 eV (59%). A second check judged r²SCAN+rVV10's mean errors by pass marks that we fixed beforehand. Its measurements are mostly of small molecules, and its desorptions mostly of weakly bound ones, near 200 K. The 55 free-energy barriers to desorption from metals were 22% off, mostly too high, which passes, but is no better than guessing one value for all (rev-vdW-DF2 was 30% off, mostly too low, and misses). Without Au and Ag r²SCAN+rVV10's error is 32%, which would miss. The 31 on bare oxides and graphite were 18% off, which passes (rev-vdW-DF2 was 29% off, and misses). The 20 prefactors of desorption were 1.5 decades off, mostly too high, which only just passes, but is no better than guessing one value for all. The 16 free-energy barriers to a first reaction on metals were 26% off, mostly too low, which misses (rev-vdW-DF2 was 26% off, mostly too low, and misses). The 14 free-energy barriers to a layer's decomposition on metals were 51% off, mostly too high, which misses, and is no better than guessing one value for all (rev-vdW-DF2 was 50% off, and misses). The worst was four times too high, in a perfect layer that left its fragments no free site, and 3 more layers gave no value. The 10 chances that a precursor reacts at a collision were 4.2 decades off, too high in 8, which misses, and is no better than guessing one value for all (rev-vdW-DF2 was 4.0 decades off, too high in 8, and misses). About half of those references are our estimates from the dose that saturates a face, whereas the calculation is for its best site. The 12 chances that H₂ or CH₄ reacts at a collision with a metal were 1.6 decades off, too high in 12, which passes (rev-vdW-DF2 was 1.0 decades off, too high in 10, and passes). The 43 full layers' densities were 27% off, which misses. On metals the outcome was right for 42 of 43 molecules that react on heating, and 18 of 27 that leave whole, which misses. Another 5 of its slowest cases hadn't ended. No rate was checked for a precursor of Mo, Ru or Hf, on a native oxide, or for any precursor on a layer. The Si₃N₄ slab isn't in its lowest form. The values here count from the slab as it was prepared, unless they say otherwise.", "definitions": "Energies are electronic ones, in eV, with no zero-point term. A binding energy, a top and a reaction energy count from the surface and the molecule apart, and are negative where they lie lower. A reaction's top is its highest saddle, or what stands in for one, and its products may lie higher still. Its barrier is that top above the whole molecule's bound state, as it's given. No barrier was searched between that state and the gas or a path's start, so the desorption barrier is taken as the binding's size. A reaction's values are those of the site where its path was followed, and its product may lie lower at another. A table of the fastest reaction's rates takes each method's own fastest at each temperature. But on a layer each reaction's way in from the gas was followed too, and gives the top where it's the harder step. A layer's loss counts from the intact layer, with any co-reactant apart. It's that of one of the better-held molecules, so a weaker one may go sooner, and the last ones later. A method that has no value for it is given r²SCAN+rVV10's in the fates. Those and the uptakes are a freshly dosed layer's, before any co-reactant. A star marks what is bound to the surface, and ·H a molecule or ligand that has taken up a hydrogen.", "rates": {"about": "Rates are by transition-state theory, from each named method's energies on r²SCAN+rVV10's structures, with a value for each temperature. The spread is the range of the methods' logarithms. rev-vdW-DF2 and optB88-vdW are close kin, so their agreement shows little. Gases are ideal, with their translation, rigid rotation, symmetry number and spin. Calculated vibrations are r²SCAN+rVV10's harmonic ones, of the whole molecule and of the surface's light atoms that it engages. A small imaginary one counts as real, and any under 50 cm⁻¹ is raised to that. Estimated vibrations come from a rule of ours, which turns a gas's rigid motions into soft vibrations and is fitted to calculated ones, so their prefactors are only typical ones. On 919 calculated states, most of them outside that fit, it misses the free energy's thermal part by 12% on average (about 13-fold in a rate at 280 °C), and by far more with bulky ligands, so it's shifted to match a like calculated state where there is one. For a bulky precursor that is bonded or reacting on an insulator's layer, that shift instead comes from fits of ours to how tightly its structure is held, made on about 4,000 calculated states. With each face left out in turn, they miss those states' thermal part by 5% on average (about threefold in a rate at 250 °C). They're less sure in the most crowded states, and at a top that is no saddle. On a conductor's layer the same fits are used, and are less sure, since they were made on insulators. They're corrected there by half of their mean miss on the clean face, for that precursor or else for others. Every site is taken to cover 0.2 nm², to match the calculated one, to ignore its neighbours and to trap each molecule that strikes it while it's empty. Desorption follows from that by detailed balance. “At once” marks a constant over kT/h, about 10¹³ s⁻¹, where this theory fails and no spread is given. A reaction's rate is how fast an unreacted site is converted for good, if that were its only reaction. A product can fall back until its by-product leaves, or until a further step uses it up, which is assumed to take a second. Only the time that a site spends unreacted is counted, unless a reaction's note says otherwise, so a rate can exceed that step's. A reaction with no barrier, whose product lies below the bound molecule, is taken straight from the gas, with no wait as that molecule, so its rate is an upper limit. A layer's group that leaves as a molecule counts as lost only once it's in the gas. An H atom that splits off an arriving molecule on a metal is assumed not to return. The rate includes the wait for a molecule, so it can't exceed the collisions, and methods that all reach that limit may still differ on the barrier. Tunnelling, other conformers and a weakly bound molecule's free gliding are left out, so the spread isn't the whole error. These are single steps on an ideal face, and not rates of growth.", "celsius": [150, 250, 350], "pressures_Pa": {"precursor": 10, "inhibitor": 100, "co-reactant": 100}}, "surfaces": {"Mo(110)": {"is": "bare Mo(110)", "work_function_eV": {"r²SCAN+rVV10": 4.74}}, "Si₃N₄": {"is": "amorphous Si₃N₄ with 4.3 NH₂ and 4.3 NH per nm²", "note": "This is one patch of 1.2 nm² of one glass, whose sites differ from each other and from other patches'. Its top has tetrahedra that share an edge, which may be unusually reactive.", "slab's_band_edges_from_the_vacuum_eV": {"r²SCAN+rVV10": {"highest_filled": -4.53, "lowest_empty": -0.76}, "HSE06-D3(BJ)": {"highest_filled": -5.15, "lowest_empty": -0.75}}}}, "precursor_on_the_clean_surfaces": {"Mo(110)": {"cell": "1.12 nm², 64 atoms before the gas, 3×3 k-points and 540 eV", "doubts": ["Some of these results are doubtful; see the notes after them."], "whole_molecule": {"held_by": "3 bonds between its N and the face's Mo, 3 bonds between its Mo and the face's Mo, 6 bonds between its C and the face's Mo and 5 bonds between its O and the face's Mo", "shortest_distances_Å": {"its N to the face's Mo": 2.09, "its Mo to the face's Mo": 2.8, "its C to the face's Mo": 2.18}, "its_most_stretched_bond": "N–O, by 24%", "bader_charge_of_the_bound_molecule_e": -2.99, "binding_energy_eV": {"r²SCAN+rVV10": -6.82, "rev-vdW-DF2": -6.15, "optB88-vdW": -5.97, "spread": "0.85 eV (12%)"}, "vibrations": "calculated", "desorption": {"log10_prefactor_per_second_at_250_C": 21.5, "log10_rate_constant_per_second": {"r²SCAN+rVV10": [-60.1, -44.5, -33.9], "rev-vdW-DF2": [-52.1, -38.0, -28.5], "optB88-vdW": [-50.0, -36.3, -27.0], "spread": [10.1, 8.2, 6.9]}}}, "fastest_reaction_by_r²SCAN+rVV10_at_250_C": {"equation": "Mo(MeCp)(CO)₂(NO) → O* + C₈H₇MoNO₂*", "doubts": ["Some of these results are doubtful; see the notes after them."], "sort": "scission of its N–O bond", "lengths_at_its_top_Å": {"N–O, parting": 1.6}, "bader_charge_of_the_gas's_atoms_at_its_end_e": -3.93, "reaction_energy_eV": {"r²SCAN+rVV10": -10.72, "rev-vdW-DF2": -9.84, "optB88-vdW": -9.71, "spread": "1.01 eV (9%)"}, "vibrations": "calculated", "log10_prefactor_per_second_at_250_C": 13.2, "notes_on_the_results": {"doubts": ["Its reaction energy is that of a lower form of the product, to which no way was calculated."]}}, "other_reactions": [{"equation": "Mo(MeCp)(CO)₂(NO) → Mo(MeCp)(CO)₂* + NO*", "doubts": ["Some of these results are doubtful; see the notes after them."], "r²SCAN+rVV10": {"reaction_energy_eV": -6.86}, "notes_on_the_results": {"doubts": ["Its reaction energy is that of a lower form of the product, to which no way was calculated."]}}], "notes_on_the_results": {"doubts": ["The bound molecule has a bond far longer than in the gas (N–O, by 24%), so it's only loosely called whole."]}}, "Si₃N₄": {"doubts": ["Some of these results are doubtful; see the notes after them."], "whole_molecule": {"held_by": "no bond or hydrogen bond, going by distances", "shortest_distances_Å": {"its Mo to the face's H": 3.07}, "bader_charge_of_the_bound_molecule_e": -0.04, "binding_energy_eV": {"r²SCAN+rVV10": -0.87, "rev-vdW-DF2": -0.76, "optB88-vdW": -1.0, "HSE06-D3(BJ)": -1.0, "ωB97M-V": -0.97, "spread": "0.24 eV (28%)"}, "vibrations": "calculated", "desorption": {"log10_prefactor_per_second_at_250_C": 18.1, "log10_rate_constant_per_second": {"r²SCAN+rVV10": [9.0, 10.7, 11.9], "rev-vdW-DF2": [10.3, 11.8, 12.8], "optB88-vdW": [7.5, 9.5, 10.9], "HSE06-D3(BJ)": [7.4, 9.4, 10.8], "ωB97M-V": [7.8, 9.8, 11.1], "spread": [2.9, 2.4, 2.0]}}}, "fastest_reaction_by_r²SCAN+rVV10_at_250_C": {"equation": "Mo(MeCp)(CO)₂(NO) → Mo(MeCp)(CO)(NO)* + CO", "sort": "loss of its CO to the gas", "lengths_at_its_top_Å": {"Mo–C, parting": 2.54, "Mo–N, forming": 2.22}, "reaction_energy_with_the_by_product_in_the_gas_eV": {"r²SCAN+rVV10": 0.24, "rev-vdW-DF2": 0.35, "optB88-vdW": 0.14, "HSE06-D3(BJ)": -0.01, "ωB97M-V": -0.22, "spread": "0.57 eV (237%)"}, "desorption_barrier_of_the_by_product_eV": {"r²SCAN+rVV10": 0.2, "rev-vdW-DF2": 0.17, "optB88-vdW": 0.24, "HSE06-D3(BJ)": 0.2, "ωB97M-V": 0.2, "spread": "0.07 eV (35%)"}, "vibrations": "calculated", "log10_prefactor_per_second_at_250_C": 12.5}, "other_reactions": [{"equation": "N–H* + Mo(MeCp)(CO)₂(NO) → N–Mo(CO)₂(NO)* + MeCpH", "r²SCAN+rVV10": {"reaction_energy_with_the_by_product_in_the_gas_eV": 0.72, "the_same_with_the_product_settled_to_a_lower_form_which_the_rates_do_not_use_eV": 0.35}}], "notes_on_the_results": {"doubts": ["D3's coefficients for Mo switch near these structures, by a step of about 0.09 eV for each such atom, so HSE06-D3(BJ)'s values are less sure."]}}}, "inhibitor_on_the_clean_surfaces": {"Mo(110)": {"cell": "1.12 nm², 64 atoms before the gas, 3×3 k-points and 510 eV", "whole_molecule": {"held_by": "1 bond between its N and the face's Mo", "shortest_distances_Å": {"its N to the face's Mo": 2.45}, "its_most_stretched_bond": "Si–N, by 5%", "bader_charge_of_the_bound_molecule_e": -0.12, "binding_energy_eV": {"r²SCAN+rVV10": -1.33, "rev-vdW-DF2": -1.1, "optB88-vdW": -1.15, "spread": "0.23 eV (17%)"}, "vibrations": "calculated", "desorption": {"log10_prefactor_per_second_at_250_C": 18.6, "log10_rate_constant_per_second": {"r²SCAN+rVV10": [3.2, 6.1, 8.1], "rev-vdW-DF2": [5.9, 8.4, 10.0], "optB88-vdW": [5.3, 7.9, 9.6], "spread": [2.7, 2.3, 1.9]}}}, "fastest_reaction_by_r²SCAN+rVV10_at_250_C": {"equation": "SiMe₃(NMe₂) → C₅H₁₄NSi* + H*, by C–H scission", "doubts": ["Some of these results are doubtful; see the notes after them."], "sort": "scission of one of its C–H bonds", "lengths_at_its_top_Å": {"C–H, parting": 1.43}, "bader_charge_of_the_gas's_atoms_at_its_end_e": -1.11, "reaction_energy_eV": {"r²SCAN+rVV10": -2.35, "rev-vdW-DF2": -2.03, "optB88-vdW": -1.97, "spread": "0.38 eV (16%)"}, "vibrations": "calculated", "log10_prefactor_per_second_at_250_C": 12.0, "notes_on_the_results": {"doubts": ["Its reaction energy is that of a lower form of the product, to which no way was calculated."]}}, "other_reactions": [{"equation": "SiMe₃(NMe₂) → SiC₄H₁₂N* + CH₃*", "doubts": ["Some of these results are doubtful; see the notes after them."], "r²SCAN+rVV10": {"reaction_energy_eV": -2.36}, "notes_on_the_results": {"doubts": ["Its reaction energy is that of a lower form of the product, to which no way was calculated."]}}, {"equation": "SiMe₃(NMe₂) → SiMe₃* + NMe₂*", "doubts": ["Some of these results are doubtful; see the notes after them."], "r²SCAN+rVV10": {"reaction_energy_eV": -2.42}, "notes_on_the_results": {"doubts": ["No path was found.", "On its path the molecule comes near its periodic image, so the values include that contact."]}}]}, "Si₃N₄": {"whole_molecule": {"held_by": "1 hydrogen bond between its N and the face's H", "shortest_distances_Å": {"its N to the face's H": 2.12}, "bader_charge_of_the_bound_molecule_e": 0.01, "binding_energy_eV": {"r²SCAN+rVV10": -0.71, "rev-vdW-DF2": -0.63, "optB88-vdW": -0.85, "HSE06-D3(BJ)": -0.76, "ωB97M-V": -0.79, "spread": "0.22 eV (31%)"}, "vibrations": "calculated", "desorption": {"log10_prefactor_per_second_at_250_C": 17.7, "log10_rate_constant_per_second": {"r²SCAN+rVV10": [10.6, 12.0, 12.9], "rev-vdW-DF2": [11.5, 12.8, "at once"], "optB88-vdW": [9.0, 10.7, 11.8], "HSE06-D3(BJ)": [10.0, 11.5, 12.5], "ωB97M-V": [9.7, 11.3, 12.3], "spread": [2.5, 2.1, null]}}}, "fastest_reaction_by_r²SCAN+rVV10_at_250_C": {"equation": "N–H* + SiMe₃(NMe₂) → N–SiMe₃* + HNMe₂", "sort": "exchange of its NMe₂ with the face's N–H", "lengths_at_its_top_Å": {"N–H, parting": 1.58, "H–N, forming": 1.1, "Si–N, forming": 2.41}, "reaction_energy_with_the_by_product_in_the_gas_eV": {"r²SCAN+rVV10": -0.42, "rev-vdW-DF2": -0.34, "optB88-vdW": -0.43, "HSE06-D3(BJ)": -0.54, "ωB97M-V": -0.44, "spread": "0.20 eV (48%)"}, "desorption_barrier_of_the_by_product_eV": {"r²SCAN+rVV10": 0.5, "rev-vdW-DF2": 0.45, "optB88-vdW": 0.59, "HSE06-D3(BJ)": 0.53, "ωB97M-V": 0.55, "spread": "0.14 eV (28%)"}, "vibrations": "calculated", "log10_prefactor_per_second_at_250_C": 11.4}}}, "inhibitor_layers": {"Mo(110)": {"form": "a layer of SiC₅H₁₄N from SiMe₃(NMe₂), held by C–Mo and N–Mo bonds (SiMe₃(NMe₂) → SiC₅H₁₄N* + ½ H₂)", "molecules_in_the_cell": 3, "molecules_per_nm2": 2.0, "height_Å": 5.5, "bonds_to_the_face": {"C–Mo": {"for_each_molecule": 2.3, "mean_Å": 2.36}, "N–Mo": {"for_each_molecule": 1.0, "mean_Å": 2.44}}, "share_of_the_face_hidden_from_above": 0.82, "widest_opening_from_above_Å": 1.9, "widest_opening_with_one_missing_Å": 7.2, "energy_of_adding_the_first_eV": {"r²SCAN+rVV10": -1.64, "rev-vdW-DF2": -1.46, "optB88-vdW": -1.42, "spread": "0.22 eV (13%)"}, "loss_by_heat": {"equation": "C₅H₁₄NSi* → CH₂* + C₄H₁₂NSi*", "doubts": ["Only the scission of one of each molecule's Si–C bonds was searched. Its other bonds may part far sooner.", "Some of these results are doubtful; see the notes after them."], "reaction_energy_eV": {"r²SCAN+rVV10": -0.34, "rev-vdW-DF2": -0.27, "optB88-vdW": -0.13, "spread": "0.21 eV (62%)"}, "vibrations": "calculated and estimated", "log10_rate_of_crossing_its_top_per_molecule_per_second": {"r²SCAN+rVV10": [9.5, 10.1, 10.5], "rev-vdW-DF2": [9.8, 10.3, 10.7], "optB88-vdW": [8.6, 9.4, 9.9], "spread": [1.2, 0.9, 0.8]}, "notes_on_the_results": {"doubts": ["By r²SCAN+rVV10 at 250 °C its product mostly falls back, so its rate of crossing is an upper limit on its decomposing by this path.", "In C₅H₁₄NSi* → CH₂* + C₄H₁₂NSi* nothing was followed to the gas. Its products lie where the path ended, which may be far above their lowest places. So the molecule may decompose nearly as fast as it crosses that top."]}}, "loss_by_H₂": {"equation": "C₅H₁₄NSi* + H₂ → SiMe₃(NMe₂) + H*", "doubts": ["Some of these results are doubtful; see the notes after them."], "reaction_energy_with_the_by_product_in_the_gas_eV": {"r²SCAN+rVV10": 0.46, "rev-vdW-DF2": 0.46, "optB88-vdW": 0.58, "spread": "0.12 eV (26%)"}, "vibrations": "calculated", "notes_on_the_results": {"doubts": ["Its path passes through a minimum at -1.47 eV in r²SCAN+rVV10, and its rate includes the wait there, with another state's vibrations standing in for that minimum's.", "This is of H₂'s binding. The bound molecule has a bond far longer than in the gas (H–H, by 25%), so it's only loosely called whole.", "The layer is crowded, in that its weakest molecule gains 0.4 eV less than a lone one in r²SCAN+rVV10. Any one molecule's loss can relieve that, so a fast loss may only thin the layer."]}}}, "Si₃N₄": {"no_layer": "No layer was built, since by r²SCAN+rVV10 the whole molecule leaves within a second even at 100 °C, and no reaction that was found would leave a lasting product within an hour at 1 kPa and up to 400 °C."}}, "precursor_on_a_full_layer": {"Mo(110)": {"note": "These take the layer as given, though r²SCAN+rVV10 doesn't show it to stay at 150 or 250 or 350 °C.", "cell": "1.54 nm², with 151 atoms in the slab and its layer, 2×2 k-points and a cutoff of 540 eV", "not_searched": ["The clean face's reaction Mo(MeCp)(CO)₂(NO) → Mo(MeCp)(CO)₂* + NO* wasn't searched here."], "whole_molecule": {"held_by": "no bond or hydrogen bond, going by distances", "shortest_distances_Å": {"its C to an inhibitor's H": 2.65}, "height_of_its_Mo_above_the_undisturbed_layer's_highest_heavy_atom_Å": 2.0, "bader_charge_of_the_bound_molecule_e": -0.15, "binding_energy_eV": {"r²SCAN+rVV10": -0.53, "rev-vdW-DF2": -0.43, "optB88-vdW": -0.66, "spread": "0.23 eV (43%)"}, "vibrations": "estimated", "desorption": {"log10_rate_constant_per_second": {"r²SCAN+rVV10": [12.9, "at once", "at once"], "rev-vdW-DF2": ["at once", "at once", "at once"], "optB88-vdW": [11.4, 12.7, "at once"]}}}, "notes_on_the_results": {"doubts": ["The whole precursor binds more strongly once it has entered between the inhibitors, which is listed as a reaction."]}}}, "precursor_on_a_layer_with_one_molecule_missing": {"Mo(110)": {"note": "These take the layer as given, though r²SCAN+rVV10 doesn't show it to stay at 150 or 250 or 350 °C.", "cell": "1.54 nm², with 130 atoms in the slab and its layer, 2×2 k-points and a cutoff of 540 eV", "doubts": ["Some of these results are doubtful; see the notes after them."], "not_searched": ["No further reaction was searched, since in the learned potential the precursor reacts freely with the face itself."], "whole_molecule": {"held_by": "bonding of its C to the face's Mo, bonding of its Mo to the face's Mo, bonding of its N to the face's Mo and bonding of its O to the face's Mo", "shortest_distances_Å": {"its N to the face's Mo": 2.04, "its Mo to the face's Mo": 2.7, "its C to the face's Mo": 2.06}, "height_of_its_Mo_above_the_undisturbed_layer's_highest_heavy_atom_Å": -2.5, "bader_charge_of_the_bound_molecule_e": -3.06, "binding_energy_eV": {"r²SCAN+rVV10": -6.87, "rev-vdW-DF2": -6.23, "optB88-vdW": -6.19, "spread": "0.68 eV (10%)"}, "vibrations": "estimated", "desorption": {"log10_prefactor_per_second_at_250_C": 21.2, "log10_rate_constant_per_second": {"r²SCAN+rVV10": [-60.2, -44.6, -34.1], "rev-vdW-DF2": [-52.5, -38.4, -28.9], "optB88-vdW": [-52.0, -38.0, -28.5], "spread": [8.2, 6.6, 5.6]}}}, "fastest_reaction_by_r²SCAN+rVV10_at_250_C": {"equation": "Mo(MeCp)(CO)₂(NO) → its products* (N–O parted)", "doubts": ["Some of these results are doubtful; see the notes after them."], "sort": "the reaction of a pose as DFT relaxed it", "reaction_energy_eV": {"r²SCAN+rVV10": -10.62, "rev-vdW-DF2": -9.8, "optB88-vdW": -9.76, "spread": "0.86 eV (8%)"}, "vibrations": "estimated", "notes_on_the_results": {"doubts": ["No barrier was found on the path to its product, so its rate is an upper limit.", "That nothing hinders its way from the gas is the learned potential's finding alone."]}}, "other_reactions": [{"equation": "Mo(MeCp)(CO)₂(NO) → O* + C₈H₇MoNO₂*", "doubts": ["Some of these results are doubtful; see the notes after them."], "r²SCAN+rVV10": {"reaction_energy_eV": -10.62}, "notes_on_the_results": {"doubts": ["Its saddle wasn't followed down to the reactants and the products.", "Its product is a lower form that another search met, perhaps at another place, and no path to that form was searched."]}}], "notes_on_the_results": {"doubts": ["It counts as whole here, but has taken so much charge from the surface that it has all but reacted."]}}}, "comparison": {"about": "These are calculated steps on ideal slabs, and no forecast of whether or where a film grows, even where the methods agree. A rule that we built on such steps called 22 of 50 published cases of selective deposition rightly (44%), where always saying “no selectivity” gets 25. What follows comes from the same states as the rates above. The precursor's uptake is how often an empty site gains it for at least a second. Where the bound molecule stays that long, every collision is assumed to count, less any that a calculated saddle before that state turns back. Otherwise it's the collisions times the chance of its likeliest reaction that leaves its central atom there. It has a range where a product can fall back or carry that atom off, or where the whole molecule, if it ignored its neighbours, would fill most sites but leaves within a second, as the further step that uses that state up takes a second or no time. Where r²SCAN+rVV10 has a by-product leave within that second, its calculated exit is the further step, and gives no range. By our own criterion the inhibitor stays where a lone molecule takes the layer's form within 100 s at 100 Pa, and then can't return to the gas within a second. A form that loses an H to a metal, or an acidic one to a bare metallic nitride's N or a metal's adsorbed O (whose hop to the metal is assumed), stays instead unless it's over 0.2 eV uphill in free energy, with that H adsorbed or gone as H₂ at 0.1 Pa, and always where we lack the H's energy. The layer is then taken to be complete, unless heat removes one of its molecules, or takes one over the top of a scission on a metal (other than a β hydrogen's), within a second, which may only thin it, and the precursor then has no rate. Nor has it where a form that wouldn't last crosses such a top, or loses one of two fragments other than H, sooner than it returns to the gas. Otherwise, where no form stays the surface is taken to be clean, though a few molecules may still break there, and where only another form does, whose layer wasn't calculated, the precursor has no rate. A layer is full by our own cut-off on what a further molecule gains, and a missing molecule's site is as it was before the inhibitor came. Further bonds, cross-links and reactions of a molecule's leftover ligands are left out, and only a few sorts of loss were searched. A form that has given off a by-product is assumed not to return, though on a hydroxylated oxide it might, by taking a neighbouring OH's proton.", "the_inhibitor's_fate": {"Mo(110)": {"note": "These leave out a possible way of decomposing, which wasn't searched.", "r²SCAN+rVV10": ["thins or decomposes", "thins or decomposes", "thins or decomposes"], "rev-vdW-DF2": ["thins or decomposes", "thins or decomposes", "thins or decomposes"], "optB88-vdW": ["thins or decomposes", "thins or decomposes", "thins or decomposes"]}, "Si₃N₄": {"r²SCAN+rVV10": ["reacts too slowly to stay", "reacts too slowly to stay", "reacts too slowly to stay"], "rev-vdW-DF2": ["reacts too slowly to stay", "reacts too slowly to stay", "reacts too slowly to stay"], "optB88-vdW": ["reacts too slowly to stay", "reacts too slowly to stay", "reacts too slowly to stay"], "HSE06-D3(BJ)": ["reacts too slowly to stay", "reacts too slowly to stay", "reacts too slowly to stay"], "ωB97M-V": ["reacts too slowly to stay", "reacts too slowly to stay", "reacts too slowly to stay"]}}, "log10_of_the_precursor's_uptake_on_Mo(110)_over_that_on_Si₃N₄": {"without the inhibitor": {"r²SCAN+rVV10": [11.4, 10.3, 9.5], "rev-vdW-DF2": [12.9, 11.5, 10.5], "optB88-vdW": [9.8, 9.0, 8.4], "spread": [3.1, 2.5, 2.1]}}, "at_250_C": {"without the inhibitor": "By r²SCAN+rVV10, on Mo(110) the precursor binds by 6.8 eV and stays, and is assumed to be taken up at every collision, which is an upper limit, as any barrier on its way in is left out. On Mo(110) its bound state already has a bond far longer than in the gas, and so is partly reacted. On Si₃N₄ the precursor is taken up by reacting (Mo(MeCp)(CO)₂(NO) → Mo(MeCp)(CO)(NO)* + CO), at about 10^-6 s⁻¹. Its calculated uptake is at least tenfold faster on Mo(110) by all 3 methods."}}, "run_times": {"about": "Measured hours of all the calculations that this pair draws on, most of which other records share. A card is a GPU.", "programs": ["dft", "dft", "PET-MAD-S 1.6.0", "simple-dftd3 1.7"], "r²SCAN+rVV10": {"core_hours": 1872.82, "card_hours": 0.13}, "rev-vdW-DF2": {"core_hours": 174.1}, "optB88-vdW": {"core_hours": 206.1}, "HSE06-D3(BJ)": {"core_hours": 7.96, "card_hours": 0.05}, "ωB97M-V": {"core_hours": 51.72, "card_hours": 0.1}, "searches, and other runs": {"core_hours": 504.03, "card_hours": 0.17}}}